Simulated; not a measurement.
{"formula": "Ac2AlVO6", "space_group": "C2/m", "property": "orbital make-up of the electronic states", "method": {"name": "r²SCAN+U (U = 1 eV on V), with Löwdin's projections of the states", "program": "our DFT code", "known_error": "In our tests on eleven compounds of Cr to Ni, VASP's U, which acts on other orbitals than our DFT code's, gave the d states 1 to 9 points more of the valence edge, in one made the lowest empty state another band's, and moved the d states' centre up by up to 0.4 eV and the anion's p down by up to 0.6 in the five where those were compared, while another choice of orbitals often changes a share by 10 to 60% of itself."}, "notes": ["Our DFT code projects the states on free atoms' orbitals, made orthogonal by Löwdin's method, and our own script averages over energy, so counts and shares are approximate.", "A shell's centre is the mean energy of the middle 80% of its filled states, over all its element's atoms, and its marks are the means around their 10% and 90% points. Its count includes its share of the bonds, so a formally empty shell has one too.", "What a shell has below the lowest energy that is counted, as in the 2s bands of N, O and F, is left out, so its count can be short.", "Energies are from the valence-band top, and states are counted down to −12 eV. A shell may have gaps between its marks, so its centre is a mean and needn't be a level. Weight in a distant band can pull a mark far out, and the centre too.", "The U lowers the filled states of the shell that it acts on and raises the empty ones, so these figures depend on its size.", "The shares of the highest filled and the lowest empty state are means over any states that are degenerate with them. Those within 0.3 eV can differ, since a flatter band nearby can outweigh that state.", "The rest of the states lies in shells that aren't named, such as most elements' outer s, or in no orbital, as between the atoms. Most metals' empty p shells aren't projected on, so their neighbours' counts and shares take in part of that weight.", "The d shell of Ac is wide enough to take in part of the neighbours' states, so its weight in the filled states can be too high.", "The f shell of Ac is empty in the free atom, so its count is mixed in from other states, and its weight in the filled states depends much on the projection.", "The values leave out spin–orbit coupling.", "The remaining notes are on the crystal's structure and ground state.", "In our tests on oxides, the gap in r²SCAN with a U missed measured ones by 0.5 eV on average, and was about as often too wide as too narrow.", "r²SCAN+U can choose the wrong magnetic order, or give one to a crystal that really has none."], "caution": "The crystal's structure or ground state is in some doubt; see the notes after the results.", "values": {"filled_shells": {"Al 3p": {"electrons_per_atom": 0.6, "centre_eV": -5.52, "lower_mark_eV": -6.3, "upper_mark_eV": -3.7}, "Ac 6d": {"electrons_per_atom": 1.0, "centre_eV": -4.37, "lower_mark_eV": -6.0, "upper_mark_eV": -2.7}, "Ac 5f": {"electrons_per_atom": 0.4, "centre_eV": -3.91, "lower_mark_eV": -6.4, "upper_mark_eV": -2.3}, "V 3d": {"electrons_per_atom": 3.1, "centre_eV": -2.36, "lower_mark_eV": -5.7, "upper_mark_eV": -0.1}, "O 2p": {"electrons_per_atom": 4.9, "centre_eV": -3.89, "lower_mark_eV": -6.0, "upper_mark_eV": -2.3}}, "shares_within_0.3_eV_of_the_valence_band_top_percent": {"V 3d": 73, "O 2p": 22, "Ac 6d": 3, "Ac 5f": 1, "the rest": 1}, "shares_within_0.3_eV_of_the_conduction_band_bottom_percent": {"V 3d": 82, "O 2p": 10, "Ac 6d": 4, "Ac 5f": 2, "the rest": 1}, "shares_of_the_highest_filled_state_percent": {"V 3d": 69, "O 2p": 27, "Ac 6d": 1, "Ac 5f": 1, "the rest": 1}, "shares_of_the_lowest_empty_state_percent": {"V 3d": 84, "O 2p": 7, "Ac 6d": 5, "Ac 5f": 2, "the rest": 2}}, "structure": {"cell": {"a": 9.674, "b": 5.503, "c": 5.508, "beta": 124.71}, "sites": [["Al", "2a", 0, 0, 0], ["Ac", "4i", 0.25, 0, 0.7501], ["V", "2d", 0, 0.5, 0.5], ["O", "4i", 0.2401, 0, 0.2549], ["O", "8j", 0.0074, 0.2454, 0.762]], "relaxed_in": "r²SCAN+U (U = 1 eV on V)", "starting_structure": "a calculated one from the Alexandria database"}, "ground_state": {"method": "r²SCAN+U", "program": "our DFT code", "energy_above_hull_meV_per_atom": 2, "magnetic_order": "antiferromagnetic"}, "notes_on_the_results": {"notes": ["The remaining notes are on the crystal's structure and ground state.", "The electrons with a U may settle in several states, and this is the lowest that a search found in this cell."]}, "run_times": {"this_property": ["Our DFT code, r²SCAN+U single point with density of states (20 atoms, 100 k-points, 700-point k-mesh for the density of states, spin-polarised): 2.4 min on 16 vCPUs (Intel Xeon)."]}}